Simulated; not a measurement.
{"formula": "Sr3CaMnO6", "space_group": "R-3c", "property": "effective masses", "method": {"name": "r²SCAN+U without spin–orbit coupling or phonons, as the bare bands' conductivity masses, averaged over each edge's carriers at 300 K", "program": "The DFT code and BoltzTraP2 26.3.1"}, "notes": ["A carrier's mass is the harmonic mean over directions.", "The distance to the next band is the least at one k-point, among the states within 0.1 eV of the edge.", "The moments are held in their order, which a real crystal may have lost at 300 K. Another order, even of nearly the same energy, can halve or double a heavy mass.", "These masses can depend strongly on the U, and with the same U two codes differed by a quarter in one of our tests. Real carriers in such a crystal may hop as small polarons, which are left out.", "Coordinates of k are in the reciprocal axes of the conventional cell.", "The remaining notes are on the crystal's structure and ground state.", "In our tests on oxides, the gap in r²SCAN with a U missed measured ones by 0.5 eV on average, and was about as often too wide as too narrow.", "r²SCAN+U can choose the wrong magnetic order, or give one to a crystal that really has none."], "caution": "Some of these results are doubtful; see the notes after them.", "values": {"electron_mass_mₑ": 6.1, "electron_masses_by_direction_mₑ": {"in the ab plane": 6.0, "along c": 6.4}, "electron_density_of_states_mass_mₑ": 14, "effective_density_of_conduction_states_at_300_K_per_cm3": 1.3e+21, "conduction_bottom_at": "zone-boundary point k = (0.5, 0, 0.5)", "distance_to_the_next_conduction_band_of_its_spin_eV": 0.0, "hole_mass_mₑ": 14, "hole_masses_by_direction_mₑ": {"in the ab plane": 16, "along c": 12}, "hole_density_of_states_mass_mₑ": 9.8, "effective_density_of_valence_states_at_300_K_per_cm3": 7.7e+20, "valence_top_at": "zone-boundary point k = (0, 1, 0.5)", "distance_to_the_next_valence_band_of_its_spin_eV": 0.0}, "structure": {"cell": {"a": 9.634, "c": 11.371}, "sites": [["Sr", "18e", 0.3643, 0, 0.25], ["Ca", "6a", 0, 0, 0.25], ["Mn", "6b", 0, 0, 0], ["O", "36f", 0.0217, 0.1733, 0.3988]], "relaxed_in": "r²SCAN+U (U = 1.7 eV on Mn)", "starting_structure": "a guess, made by putting other elements into another crystal's structure, and relaxing or resizing it with learned potentials"}, "ground_state": {"method": "r²SCAN+U", "program": "dft", "energy_above_hull_meV_per_atom": 0, "magnetic_order": "antiferromagnetic"}, "notes_on_the_results": {"notes": ["HSE06 puts the conduction bottom at Γ, so the electrons' masses may differ from these.", "HSE06 puts the valence top at Γ, so the holes' masses may differ from these."], "on_the_method": {"known_error": "We have no test on magnets or on bands as narrow as its electrons' and holes', whose masses depend strongly on the functional and the U, and whose real carriers often hop as small polarons."}}, "run_times": {"this_property": ["r²SCAN+U single point with band energies, 6 runs (22 atoms, 128 k-points, spin-polarised): from 17 s (bands at 1 k-point) to 1.8 min (bands at 136 k-points) on 16 vCPUs, summing to 5.0 min.", "BoltzTraP2, band interpolation and Boltzmann transport (22 atoms, 20 bands, 402 irreducible k-points): 9 s on 4 vCPUs (AMD EPYC).", "Together these used 80 vCPU-minutes."]}}